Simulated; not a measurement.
{"subject": "A step of wet etching: the Si–Si bond of SiH(OSiH₃)(SiH₃)–SiH₃, attacked in water by water, helped by H₃PO₄, with 3 further water molecules", "context": "The cluster is a free molecule that stands for one site of silicon's native oxide, with no lattice to hold it. The etchant is met in hot phosphoric acid. Clusters and etchants are crossed systematically, so this needn't be a workable etch, and one step's rate isn't a film's etch rate.", "cluster_smiles": "[SiH3]O[SiH:1]([SiH3])[SiH3:2]", "etchant_smiles": "[OH2:3].OP(O)(O)=O", "numbered_atoms": "1 is the centre, 2 leaves it, and 3 or an atom like it attacks. Protons on N, O, S and halogens are free to move, so the names are of the starting forms.", "total_charge": 0, "method": {"search": "A learned potential (OrbMol-v2), with a correction for the solvent that we fitted to DFT, searched at random for the complexes, intermediates and saddles, with protons passing directly or by way of the other molecules. It kept only paths on which the named etchant breaks the named bond, though a water may bind the centre too, and which leave the cluster's other bonds whole. So an attack by another of the molecules, on another bond or on a capping group may be faster. Most of that search ran on a quicker network that we taught to copy the potential, which then refined the lowest. All structures are closed shells, so no path by way of radicals, or of the solid's own electrons and holes, was searched.", "structures_and_vibrations": "B3LYP-D4 in PySCF, in a C-PCM continuum of water with SMD's radii (but at least 2 Å for metals), then converged the lowest candidates, followed each saddle downhill to both its ends by relaxations in short steps, and gave the vibrations, by differences of its forces. Its basis is def2-SVP on H to F, and def2-TZVP on heavier atoms without the main groups' f functions, with diffuse functions on N, chalcogens and halogens. Every structure, vibration and energy here is from DFT or beyond. ", "energies": "Final energies are single points by PySCF, in the def2-TZVPD basis with density fitting, in SMD's continuum of water at 25 °C, with SMD18's radii for Br and I and at least 2 Å for each metal. Elements past Kr have def2's scalar-relativistic core potentials, and there is no other relativity, no spin–orbit coupling and no counterpoise correction. The second continuum is C-PCM, with 1.2 times the van der Waals radii (1.32 Å for H, and at least 2.4 Å for metals) and no surface tensions. The values in a vacuum are on the same structures. There most ions with two or more negative charges don't bind their last electrons, which only the basis holds in. CCSD(T) is a composite estimate of its basis limit in a vacuum, with ωB97M-V's solvation energy added: Hartree–Fock in quadruple zeta, MP2's correlation extrapolated from triple and quadruple zeta (both by PySCF), and Psi4's DLPNO-CCSD(T) less its local MP2 in triple zeta, with its normal cut-offs, but for a tight one on pairs and looser ones on triples. The bases are jun-cc-pV(n+d)Z for H, B to F and Al to Cl, cc-pwCVnZ for the d block, and aug-cc-pwCVnZ less its highest diffuse shell for the heavier p block, with core potentials from Cu on. The d block's outer cores and the heavier p block's d shells are correlated, and other cores are frozen. On 14 small reactions of ours, the local approximation was 0.014 eV (0.6% of their mean size) from canonical CCSD(T) on average, and at most 0.04 eV (3%), and bound every complex a little too weakly.", "charges_and_bond_orders": "Charges, Wiberg's bond orders (both in intrinsic atomic orbitals) and frontier levels are ωB97M-V's in SMD. Atoms are numbered by their lines in that point's own structure, and angles are in degrees.", "free_energies": "A free energy adds to each method's energy the zero-point and thermal terms of a rigid rotor and harmonic oscillator, with Grimme's free-rotor entropy for soft modes, at 1 mol/L. Each state is the lowest arrangement that was found for it, with no symmetry number or entropy of conformers, so values are for one bond. Changes of conformer and of hydrogen bonds, the moves of protons away from an intermediate's centre or within the reactants' and products' complexes, and a metal's uptake of water are all taken to be fast.", "barriers_and_rates": "The barrier is the largest rise in free energy along the path, from the separate reactants, their complex, or any intermediate that is reached before that rise's top. B3LYP-D4, with estimated thermal terms, judges which minima off the path are so reached. But where such a minimum seemed deep enough to raise the barrier, and its way in lay within about 30 kJ/mol of that top, ωB97M-V at 25 °C settles it for all methods. Every method's barrier is along the path that is lowest by ωB97M-V, which needn't be its own lowest. Rates are Eyring's, with no tunnelling or recrossing. The continuum is that of pure water at 25 °C at every temperature, which is a rough stand-in for a hot or concentrated bath, and its own entropy is counted in the energy. Bringing molecules together costs a gas's entropy here, so a barrier from the separate reactants probably grows too fast with temperature, by roughly 15 kJ/mol in 100 K, and these rates give no reliable activation energy."}, "known_errors": "These calculations missed their check against measurements, in every method. On 31 measured rates of molecules in water, ωB97M-V's barriers are 13 kJ/mol (17%) off on average, which is over a hundredfold in rate. It orders 49 of 53 clearly different pairs of molecules' rates rightly, but its differences are about as far off as the measured ones are large. Against 19 etch rates of Si, Ge and their compounds, each taken as one site's barrier, it's 27 kJ/mol (30%) off, and orders only 16 of 21 clear pairs rightly, so it doesn't predict selectivities. Its 22 activation energies are 30 kJ/mol (51%) too low on average. No molecule tested an oxidation, fluoride's attack on Si, or any bond of Si or Ge but Si–O, and nothing tested HfO₂, ZrO₂, a low-k film or any III–V compound but AlN. For Si–Si and Si–H bonds, ωB97M-V's barriers are 4 kJ/mol (5%) off on average against five etch rates of silicon, in baths with no oxidant. Water's own path also runs in such a bath, so a barrier above water's doesn't mean that this etchant slows the step. In our own tests, three new searches in place of the one, with an earlier and less thorough way of following them up, moved 102 barriers by 4 kJ/mol (6%) on average, 13 of them by over 10, and by at most 26. Converging and vibrating the structures again in a triple-zeta basis on every atom moved 21 smaller cases' barriers by 1.2 kJ/mol (1.4%) on average, and by at most 4. The forces leave out the grid's response. Adding it, on a finer grid, moved 34 structures' free energies by 0.3 kJ/mol on average (0.4% of a typical barrier), and by at most 3.", "separate_reactants": {"about": "The zero of every level is the cluster alone at 1 mol/L, and the etchant together with its waters at 1 mol/L, each in the continuum.", "cluster": {"centre": "Si3", "centre's_charge": 0.69, "centre's_neighbours": [{"atoms": "Si3–Si5", "group": "SiH₃, which leaves", "length_ang": 2.353, "bond_order": 0.96, "charge": 0.36}, {"atoms": "Si3–O2", "group": "O(Si)", "length_ang": 1.66, "bond_order": 0.72, "charge": -1.01, "hydrogen_bonds_accepted": 0, "angle_from_the_leaving_atom": 110}, {"atoms": "Si3–Si4", "group": "SiH₃", "length_ang": 2.354, "bond_order": 0.96, "charge": 0.35, "angle_from_the_leaving_atom": 111}, {"atoms": "Si3–H9", "group": "H", "length_ang": 1.487, "bond_order": 0.92, "charge": -0.14, "angle_from_the_leaving_atom": 110}], "highest_filled_eV": -9.36, "lowest_empty_eV": 0.817}, "etchant_with_its_waters": {"molecules": "H₃PO₄ + 4 H₂O", "highest_filled_eV": -11.133}}, "mechanism": "associative: the centre takes a new group, and the bond breaks afterwards", "lowest_path_found": [{"point": "the reactants' complex", "molecules": "Si₄H₁₀O + H₃PO₄ + 4 H₂O", "free_energy_at_25_C_kJ_per_mol": {"ωB97M-V": 26.3, "PBE0-D3(BJ)": 21.7, "r²SCAN-D4": 23.2, "LC-ωPBE-D3(BJ)": 22.5, "ωB97M-V in C-PCM": 31.1}, "energy_without_thermal_terms_by_ωB97M-V_kJ_per_mol": -37.3, "centre": "Si3", "centre's_charge": 0.63, "centre's_neighbours": [{"atoms": "Si3–Si5", "group": "SiH₃, which leaves", "length_ang": 2.351, "bond_order": 0.98, "charge": 0.39}, {"atoms": "Si3–O2", "group": "O(Si)", "length_ang": 1.686, "bond_order": 0.69, "charge": -0.98, "hydrogen_bonds_accepted": 1, "angle_from_the_leaving_atom": 109}, {"atoms": "Si3–Si4", "group": "SiH₃", "length_ang": 2.351, "bond_order": 0.97, "charge": 0.37, "angle_from_the_leaving_atom": 113}, {"atoms": "Si3–H18", "group": "H", "length_ang": 1.491, "bond_order": 0.92, "charge": -0.14, "angle_from_the_leaving_atom": 109}]}, {"point": "saddle 1", "what": "Between the two ends of its descents, Si3–O6 forms and H27 moves from O6 to O7.", "unstable_mode_per_cm": "88i", "that_mode_mostly_changes": ["O7–H27", "Si3–O6"], "free_energy_at_25_C_kJ_per_mol": {"ωB97M-V": 117.0, "PBE0-D3(BJ)": 108.2, "r²SCAN-D4": 105.8, "LC-ωPBE-D3(BJ)": 114.8, "ωB97M-V in C-PCM": 129.5}, "energy_without_thermal_terms_by_ωB97M-V_kJ_per_mol": 52.0, "centre": "Si3", "centre's_charge": 0.78, "centre's_neighbours": [{"atoms": "Si3–Si5", "group": "SiH₃, which leaves", "length_ang": 2.425, "bond_order": 0.87, "charge": 0.24}, {"atoms": "Si3–O2", "group": "O(Si)", "length_ang": 1.785, "bond_order": 0.5, "charge": -1.0, "hydrogen_bonds_accepted": 1, "angle_from_the_leaving_atom": 163}, {"atoms": "Si3–Si4", "group": "SiH₃", "length_ang": 2.349, "bond_order": 0.95, "charge": 0.33, "angle_from_the_leaving_atom": 98}, {"atoms": "Si3–O6", "group": "OH₂", "length_ang": 1.862, "bond_order": 0.45, "charge": -0.7, "hydrogen_bonds_accepted": 0, "angle_from_the_leaving_atom": 89}, {"atoms": "Si3–H18", "group": "H", "length_ang": 1.516, "bond_order": 0.83, "charge": -0.2, "angle_from_the_leaving_atom": 87}], "other_changing_bonds": [{"atoms": "O6–H27", "length_ang": 1.069, "bond_order": 0.56}, {"atoms": "O7–H27", "length_ang": 1.402, "bond_order": 0.26}]}, {"point": "intermediate 1", "what": "an adduct", "molecules": "Si₄H₁₁O₂⁻ + H₃PO₄ + H₃O⁺ + 2 H₂O", "free_energy_at_25_C_kJ_per_mol": {"ωB97M-V": 102.7, "PBE0-D3(BJ)": 93.6, "r²SCAN-D4": 90.3, "ωB97M-V in C-PCM": 108.5}, "energy_without_thermal_terms_by_ωB97M-V_kJ_per_mol": 35.7, "centre": "Si3", "centre's_charge": 0.83, "centre's_neighbours": [{"atoms": "Si3–Si5", "group": "SiH₃, which leaves", "length_ang": 2.474, "bond_order": 0.8, "charge": 0.17}, {"atoms": "Si3–O2", "group": "O(Si)", "length_ang": 1.864, "bond_order": 0.4, "charge": -0.99, "hydrogen_bonds_accepted": 1, "angle_from_the_leaving_atom": 177}, {"atoms": "Si3–Si4", "group": "SiH₃", "length_ang": 2.355, "bond_order": 0.93, "charge": 0.31, "angle_from_the_leaving_atom": 91}, {"atoms": "Si3–O6", "group": "OH", "length_ang": 1.747, "bond_order": 0.61, "charge": -0.81, "hydrogen_bonds_accepted": 2, "angle_from_the_leaving_atom": 93}, {"atoms": "Si3–H18", "group": "H", "length_ang": 1.5, "bond_order": 0.84, "charge": -0.19, "angle_from_the_leaving_atom": 90}]}, {"point": "saddle 2", "what": "Between the two ends of its descents, Si3–Si5 breaks.", "unstable_mode_per_cm": "82i", "that_mode_mostly_changes": ["Si3–Si5"], "free_energy_at_25_C_kJ_per_mol": {"ωB97M-V": 122.6, "PBE0-D3(BJ)": 122.2, "r²SCAN-D4": 120.4, "LC-ωPBE-D3(BJ)": 134.6, "ωB97M-V in C-PCM": 134.1}, "energy_without_thermal_terms_by_ωB97M-V_kJ_per_mol": 58.8, "centre": "Si3", "centre's_charge": 1.12, "centre's_neighbours": [{"atoms": "Si3–Si5", "group": "SiH₃, which leaves", "length_ang": 3.298, "bond_order": 0.21, "charge": -0.25}, {"atoms": "Si3–O2", "group": "O(Si)", "length_ang": 1.698, "bond_order": 0.64, "charge": -1.0, "hydrogen_bonds_accepted": 1, "angle_from_the_leaving_atom": 176}, {"atoms": "Si3–Si4", "group": "SiH₃", "length_ang": 2.335, "bond_order": 0.95, "charge": 0.33, "angle_from_the_leaving_atom": 75}, {"atoms": "Si3–O13", "group": "OH", "length_ang": 1.682, "bond_order": 0.68, "charge": -0.85, "hydrogen_bonds_accepted": 1, "angle_from_the_leaving_atom": 77}, {"atoms": "Si3–H18", "group": "H", "length_ang": 1.482, "bond_order": 0.87, "charge": -0.17, "angle_from_the_leaving_atom": 78}]}, {"point": "intermediate 2", "what": "an intermediate with the bond broken and a new group on the centre", "molecules": "Si₃H₈O₂ + H₄PO₄⁺ + SiH₃⁻ + 3 H₂O", "free_energy_at_25_C_kJ_per_mol": {"ωB97M-V": 91.0, "PBE0-D3(BJ)": 86.4, "r²SCAN-D4": 80.6, "LC-ωPBE-D3(BJ)": 98.5, "ωB97M-V in C-PCM": 93.8}, "energy_without_thermal_terms_by_ωB97M-V_kJ_per_mol": 48.9, "centre": "Si3", "centre's_charge": 1.16, "centre's_neighbours": [{"atoms": "Si3–Si5", "group": "SiH₃, which leaves", "length_ang": 3.962, "bond_order": 0, "charge": -0.23}, {"atoms": "Si3–O2", "group": "O(Si)", "length_ang": 1.663, "bond_order": 0.7, "charge": -1.0, "hydrogen_bonds_accepted": 1, "angle_from_the_leaving_atom": 94}, {"atoms": "Si3–Si4", "group": "SiH₃", "length_ang": 2.343, "bond_order": 0.96, "charge": 0.37, "angle_from_the_leaving_atom": 154}, {"atoms": "Si3–O12", "group": "OH", "length_ang": 1.661, "bond_order": 0.74, "charge": -0.86, "hydrogen_bonds_accepted": 1, "angle_from_the_leaving_atom": 52}, {"atoms": "Si3–H18", "group": "H", "length_ang": 1.482, "bond_order": 0.88, "charge": -0.17, "angle_from_the_leaving_atom": 66}], "imaginary_modes_counted_as_real_per_cm": ["41i", "7i"]}, {"point": "saddle 3", "what": "Between the two ends of its descents, H30 moves from O12 to Si5 and H31 moves from O11 to O12.", "unstable_mode_per_cm": "723i", "that_mode_mostly_changes": ["Si5–H30", "O12–H30"], "free_energy_at_25_C_kJ_per_mol": {"ωB97M-V": 89.2, "PBE0-D3(BJ)": 81.5, "r²SCAN-D4": 72.7, "LC-ωPBE-D3(BJ)": 94.6, "ωB97M-V in C-PCM": 90.7}, "energy_without_thermal_terms_by_ωB97M-V_kJ_per_mol": 59.2, "note": "By ωB97M-V, with the thermal terms, it lies under a neighbouring minimum, and so is no barrier from that side.", "centre": "Si3", "centre's_charge": 1.19, "centre's_neighbours": [{"atoms": "Si3–Si5", "group": "SiH₃, which leaves", "length_ang": 4.122, "bond_order": 0, "charge": -0.1}, {"atoms": "Si3–O2", "group": "O(Si)", "length_ang": 1.665, "bond_order": 0.69, "charge": -1.0, "hydrogen_bonds_accepted": 1, "angle_from_the_leaving_atom": 123}, {"atoms": "Si3–Si4", "group": "SiH₃", "length_ang": 2.353, "bond_order": 0.94, "charge": 0.31, "angle_from_the_leaving_atom": 69}, {"atoms": "Si3–O12", "group": "OH", "length_ang": 1.645, "bond_order": 0.78, "charge": -0.89, "hydrogen_bonds_accepted": 1, "angle_from_the_leaving_atom": 42}, {"atoms": "Si3–H18", "group": "H", "length_ang": 1.481, "bond_order": 0.89, "charge": -0.17, "angle_from_the_leaving_atom": 129}], "other_changing_bonds": [{"atoms": "Si5–H30", "length_ang": 1.961, "bond_order": 0.42}, {"atoms": "O11–H31", "length_ang": 1.071, "bond_order": 0.57}, {"atoms": "O12–H30", "length_ang": 1.141, "bond_order": 0.48}, {"atoms": "O12–H31", "length_ang": 1.399, "bond_order": 0.25}], "other_imaginary_modes_counted_as_real_per_cm": ["47i", "12i"]}, {"point": "the products' complex", "molecules": "Si₃H₈O₂ + H₃PO₄ + SiH₄ + 3 H₂O", "free_energy_at_25_C_kJ_per_mol": {"ωB97M-V": -77.3, "PBE0-D3(BJ)": -58.3, "r²SCAN-D4": -70.4, "LC-ωPBE-D3(BJ)": -67.9, "ωB97M-V in C-PCM": -71.2}, "energy_without_thermal_terms_by_ωB97M-V_kJ_per_mol": -126.0, "centre": "Si3", "centre's_charge": 1.2, "centre's_neighbours": [{"atoms": "Si3–Si5", "group": "SiH₄, which leaves", "length_ang": 5.728, "bond_order": 0, "charge": 0.57}, {"atoms": "Si3–O2", "group": "O(Si)", "length_ang": 1.665, "bond_order": 0.7, "charge": -1.0, "hydrogen_bonds_accepted": 1}, {"atoms": "Si3–Si4", "group": "SiH₃", "length_ang": 2.347, "bond_order": 0.94, "charge": 0.34}, {"atoms": "Si3–O13", "group": "OH", "length_ang": 1.648, "bond_order": 0.77, "charge": -0.9, "hydrogen_bonds_accepted": 1}, {"atoms": "Si3–H18", "group": "H", "length_ang": 1.482, "bond_order": 0.89, "charge": -0.17}]}], "barrier": {"at_25_C_kJ_per_mol": {"ωB97M-V": 122.6, "PBE0-D3(BJ)": 122.2, "r²SCAN-D4": 120.4, "LC-ωPBE-D3(BJ)": 134.6, "ωB97M-V in C-PCM": 134.1}, "range_over_the_methods_kJ_per_mol": 14.2, "that_range_as_percent_of_ωB97M-V's_barrier": 12, "by_ωB97M-V_it_runs": "from the separate reactants to saddle 2", "its_parts_by_ωB97M-V_kJ_per_mol": {"energy_in_a_vacuum": 80.9, "the_continuum": -22.0, "zero_point_energy": 4.0, "thermal_enthalpy": -3.1, "minus_T_times_entropy": 62.9}, "the_same_rise_by_the_structures'_B3LYP-D4_kJ_per_mol": 136.6}, "rates": [{"celsius": 25, "barrier_by_ωB97M-V_kJ_per_mol": 122.6, "log10_of_the_rate_per_second_with_1_mol_per_L_of_etchant": {"ωB97M-V": -8.7, "PBE0-D3(BJ)": -8.6, "r²SCAN-D4": -8.3, "LC-ωPBE-D3(BJ)": -10.8, "ωB97M-V in C-PCM": -10.7}, "log10_of_the_dilute_rate_constant_from_the_separate_reactants_by_ωB97M-V_L_per_mol_s": -8.7}, {"celsius": 80, "barrier_by_ωB97M-V_kJ_per_mol": 134.6, "log10_of_the_rate_per_second_with_1_mol_per_L_of_etchant": {"ωB97M-V": -7.0, "PBE0-D3(BJ)": -7.0, "r²SCAN-D4": -6.7, "LC-ωPBE-D3(BJ)": -8.8, "ωB97M-V in C-PCM": -8.7}}, {"celsius": 160, "barrier_by_ωB97M-V_kJ_per_mol": 152.1, "log10_of_the_rate_per_second_with_1_mol_per_L_of_etchant": {"ωB97M-V": -5.4, "PBE0-D3(BJ)": -5.3, "r²SCAN-D4": -5.1, "LC-ωPBE-D3(BJ)": -6.8, "ωB97M-V in C-PCM": -6.8}}], "another_path": {"mechanism": "associative: the centre takes a new group, and the bond breaks afterwards", "points": ["the reactants' complex", "saddle 1", "intermediate 1", {"point": "saddle 4", "what": "Between the two ends of its descents, Si3–Si5 breaks, H30 moves from O12 to O13 and H33 moves from O13 to Si5.", "unstable_mode_per_cm": "66i", "that_mode_mostly_changes": ["Si3–Si5", "Si5–H33"], "free_energy_at_25_C_kJ_per_mol": {"ωB97M-V": 126.5, "PBE0-D3(BJ)": 125.1, "r²SCAN-D4": 123.9, "LC-ωPBE-D3(BJ)": 140.3, "ωB97M-V in C-PCM": 139.1}, "energy_without_thermal_terms_by_ωB97M-V_kJ_per_mol": 58.2, "centre": "Si3", "centre's_charge": 1.12, "centre's_neighbours": [{"atoms": "Si3–Si5", "group": "SiH₃, which leaves", "length_ang": 3.365, "bond_order": 0.17, "charge": -0.25}, {"atoms": "Si3–O2", "group": "O(Si)", "length_ang": 1.679, "bond_order": 0.67, "charge": -1.0, "hydrogen_bonds_accepted": 1, "angle_from_the_leaving_atom": 174}, {"atoms": "Si3–Si4", "group": "SiH₃", "length_ang": 2.335, "bond_order": 0.95, "charge": 0.34, "angle_from_the_leaving_atom": 75}, {"atoms": "Si3–O13", "group": "OH", "length_ang": 1.695, "bond_order": 0.65, "charge": -0.84, "hydrogen_bonds_accepted": 2, "angle_from_the_leaving_atom": 74}, {"atoms": "Si3–H18", "group": "H", "length_ang": 1.48, "bond_order": 0.88, "charge": -0.17, "angle_from_the_leaving_atom": 78}], "other_changing_bonds": [{"atoms": "Si5–H33", "length_ang": 2.469, "bond_order": 0.09}]}, "the products' complex"], "barrier_at_25_C_kJ_per_mol": {"ωB97M-V": 126.5, "PBE0-D3(BJ)": 125.1, "r²SCAN-D4": 123.9, "LC-ωPBE-D3(BJ)": 140.3, "ωB97M-V in C-PCM": 139.1}}, "net_reaction": {"about": "That bond's reaction with the neutral reagent, between separate molecules in the continuum with no explicit water, each at 1 mol/L but for water, which is pure. Against eight measured equilibria, ωB97M-V's net reactions are 28 kJ/mol (109%) too favourable for the four in which HF replaces a borate's OH, and 6 (47%) off on average for the rest.", "smiles": "O + [SiH3]O[SiH]([SiH3])[SiH3] >> O[SiH]([SiH3])O[SiH3] + [SiH4]", "free_energy_at_25_C_kJ_per_mol": {"ωB97M-V": -109.8, "PBE0-D3(BJ)": -87.8, "r²SCAN-D4": -102.6, "LC-ωPBE-D3(BJ)": -94.9, "CCSD(T)": -103.9, "ωB97M-V in C-PCM": -113.9}, "energy_without_thermal_terms_by_ωB97M-V_kJ_per_mol": -95.8}, "other_saddles_or_held_points": {"about": "These are the structures' own B3LYP-D4 energies, with no thermal terms, above the reactants' complex. None is on the paths above.", "list": [{"between": ["the reactants' complex", "an adduct"], "is_a_saddle": true, "energy_kJ_per_mol": 90.6, "changing_bonds_ang": ["O–Si 1.77", "Si–O 1.90", "O–H 1.38", "O–H 1.09"]}, {"between": ["the reactants' complex", "intermediate 2"], "is_a_saddle": false, "energy_kJ_per_mol": 123.5, "changing_bonds_ang": ["Si–Si 4.62"]}]}, "starts_in_the_search": 8899, "series": ["SiH–SiH₃, with SiH₃ or OSiH₃ on the centre, in which what changes is the number of OSiH₃ groups on the centre", "SiH(OSiH₃)(SiH₃)–SiH₃ with each etchant"], "structures_ang": {"the separate cluster": ["Si -1.988 0.115 1.607", "O -0.361 0.259 1.408", "Si 0.910 0.146 0.347", "Si 0.977 -1.999 -0.621", "Si 0.717 1.803 -1.314", "H -2.421 -1.257 1.243", "H -2.692 1.095 0.742", "H -2.300 0.384 3.029", "H 2.152 0.371 1.133", "H 2.162 -2.101 -1.514", "H 1.068 -3.056 0.421", "H -0.248 -2.240 -1.430", "H 0.690 3.165 -0.717", "H -0.537 1.604 -2.089", "H 1.871 1.711 -2.247"], "the reactants' complex": ["Si 0.872 -2.941 1.360", "O 0.837 -1.272 1.296", "Si 2.033 -0.085 1.363", "Si 3.037 0.231 -0.739", "Si 1.102 1.887 2.242", "O 0.311 -1.890 -1.993", "O -3.124 -0.988 -0.626", "P -2.144 0.158 -0.218", "O -1.599 -0.157 1.237", "O -3.110 1.361 -0.033", "O -1.016 0.368 -1.176", "O -2.081 3.692 -0.040", "O -2.037 -3.133 -1.507", "O -0.133 2.891 -1.734", "H 1.242 -3.358 2.732", "H -0.487 -3.412 1.026", "H 1.871 -3.456 0.397", "H 3.078 -0.577 2.306", "H 3.543 -1.054 -1.288", "H 4.190 1.152 -0.545", "H 2.100 0.845 -1.710", "H 0.349 1.594 3.490", "H 0.202 2.552 1.272", "H 2.226 2.807 2.561", "H -0.079 -1.018 -1.746", "H 0.550 -1.806 -2.928", "H -2.695 -1.866 -0.952", "H -0.722 -0.627 1.253", "H -2.689 2.305 0.010", "H -1.296 3.535 -0.632", "H -1.706 3.917 0.826", "H -1.124 -2.804 -1.727", "H -1.912 -3.785 -0.800", "H -0.364 1.946 -1.561", "H 0.778 2.988 -1.417"], "saddle 1": ["Si 0.866 -1.921 -2.632", "O 0.007 -1.010 -1.554", "Si -0.653 0.626 -1.825", "Si -2.936 0.147 -1.547", "Si -0.865 3.022 -2.137", "O 0.218 0.945 -0.211", "O 2.300 -0.144 0.544", "P 2.513 -1.040 1.742", "O 2.377 -0.195 3.083", "O 4.030 -1.532 1.805", "O 1.678 -2.292 1.796", "O 0.107 1.217 3.145", "O -1.829 -0.534 2.212", "O -0.567 -2.167 0.688", "H 0.047 -2.278 -3.818", "H 1.265 -3.161 -1.925", "H 2.077 -1.197 -3.092", "H -0.258 0.540 -3.286", "H -3.397 0.584 -0.196", "H -3.739 0.913 -2.541", "H -3.292 -1.294 -1.683", "H 0.430 3.682 -2.499", "H -1.422 3.850 -1.019", "H -1.769 3.239 -3.308", "H -0.102 1.571 4.025", "H 0.206 1.837 0.170", "H 1.089 0.428 0.128", "H 1.543 0.356 3.130", "H 4.691 -0.822 1.737", "H 0.178 1.998 2.570", "H -1.105 -1.506 1.262", "H -1.174 0.128 2.541", "H -2.502 -0.017 1.742", "H -0.374 -1.713 -0.204", "H 0.362 -2.259 1.157"], "intermediate 1": ["Si 0.689 -2.149 -2.300", "O -0.157 -1.126 -1.325", "Si -0.673 0.601 -1.801", "Si -2.957 0.032 -1.711", "Si -1.221 2.937 -2.405", "O 0.172 1.081 -0.350", "O 2.393 -0.112 0.265", "P 2.615 -0.767 1.667", "O 2.574 0.351 2.753", "O 4.110 -1.275 1.613", "O 1.727 -1.929 1.961", "O 0.408 0.719 4.020", "O -1.299 0.433 1.919", "O -0.639 -1.919 1.002", "H 1.997 -1.573 -2.701", "H -0.072 -2.473 -3.535", "H 0.922 -3.400 -1.537", "H 0.047 0.435 -3.106", "H -3.528 0.534 -0.427", "H -3.704 0.725 -2.800", "H -3.289 -1.419 -1.796", "H -0.088 3.924 -2.340", "H -2.323 3.610 -1.639", "H -1.678 2.985 -3.833", "H -0.301 0.631 3.334", "H 0.308 2.038 -0.265", "H 1.498 0.332 0.069", "H 1.690 0.476 3.281", "H 4.786 -0.601 1.424", "H 0.240 0.009 4.660", "H -1.048 -1.109 1.442", "H -2.205 0.778 1.887", "H -0.825 0.825 1.148", "H -0.463 -1.613 0.008", "H 0.295 -1.989 1.416"], "saddle 2": ["Si -3.054 2.125 2.348", "O -1.907 1.157 1.627", "Si -0.262 0.907 1.965", "Si -0.049 -1.345 2.546", "Si 2.979 0.446 2.369", "O 1.829 -0.524 -3.591", "O -2.084 -0.866 -2.877", "P -1.604 -0.357 -1.562", "O -0.723 0.924 -1.761", "O -2.837 -0.012 -0.649", "O -0.772 -1.372 -0.710", "O -0.301 -1.320 -4.617", "O 0.374 1.474 0.515", "O 1.816 -1.307 -0.948", "H -3.288 1.677 3.741", "H -4.292 1.987 1.550", "H -2.592 3.534 2.353", "H 0.034 1.833 3.084", "H 0.768 -2.157 1.618", "H 0.571 -1.399 3.898", "H -1.393 -1.987 2.652", "H 4.125 1.401 2.065", "H 3.765 -0.857 2.322", "H 2.945 0.627 3.878", "H 1.866 -0.755 -2.630", "H 1.881 0.445 -3.627", "H 0.606 -0.966 -4.184", "H 0.235 -1.378 -0.833", "H -2.574 0.374 0.232", "H -0.479 -0.798 -5.420", "H -1.065 -1.136 -3.940", "H 1.344 1.327 0.541", "H -0.249 1.222 -0.915", "H 2.147 -0.752 -0.215", "H 2.239 -2.173 -0.825"], "intermediate 2": ["Si 0.534 1.596 2.615", "O 1.324 0.411 1.746", "Si 1.182 -1.231 1.520", "Si 3.137 -2.065 0.534", "Si -2.705 -1.283 2.286", "O 3.102 1.427 -0.173", "O -0.129 0.964 -3.704", "P 0.368 0.672 -2.271", "O 1.876 0.968 -2.318", "O -0.267 1.571 -1.191", "O 0.034 -0.816 -1.979", "O -0.066 -1.532 0.465", "O -2.553 0.377 -4.214", "O -2.491 0.921 -0.265", "H -0.763 1.911 1.980", "H 1.415 2.784 2.603", "H 0.319 1.118 4.000", "H 0.844 -1.828 2.834", "H 3.100 -3.549 0.593", "H 4.334 -1.579 1.267", "H 3.221 -1.638 -0.884", "H -4.171 -0.886 2.252", "H -2.862 -2.728 2.723", "H -2.325 -0.670 3.622", "H 2.511 1.171 0.570", "H 3.282 2.373 -0.052", "H -1.111 0.713 -3.909", "H 2.378 1.169 -1.420", "H -1.207 1.287 -0.800", "H -1.006 -1.394 0.873", "H -0.015 -1.113 -0.995", "H -3.134 0.716 -3.512", "H -2.692 -0.585 -4.210", "H -2.406 0.171 0.387", "H -3.058 0.577 -0.975"], "saddle 3": ["Si 1.698 1.821 2.129", "O 1.993 0.356 1.407", "Si 1.363 -1.185 1.355", "Si 0.695 -1.841 3.513", "Si -2.681 -1.964 1.499", "O 3.243 0.828 -1.094", "O 0.071 1.207 -3.890", "P -0.059 1.032 -2.362", "O 1.028 1.893 -1.683", "O -1.440 1.587 -1.942", "O 0.101 -0.462 -2.025", "O 0.083 -1.230 0.322", "O -1.540 -0.010 -5.438", "O -2.190 1.297 0.454", "H 0.296 2.236 1.882", "H 2.632 2.800 1.534", "H 1.925 1.704 3.588", "H 2.457 -2.011 0.795", "H -0.165 -0.798 4.130", "H 1.899 -2.019 4.369", "H -0.051 -3.125 3.468", "H -4.022 -1.658 0.870", "H -2.687 -3.475 1.450", "H -2.994 -1.728 2.959", "H 3.083 0.624 -0.150", "H 3.996 1.440 -1.107", "H -0.591 0.697 -4.497", "H 1.959 1.470 -1.497", "H -1.730 1.470 -0.948", "H -0.966 -1.386 0.743", "H 0.086 -0.783 -1.003", "H -2.453 0.045 -5.109", "H -1.348 -0.961 -5.483", "H -1.603 1.778 1.061", "H -2.089 0.350 0.703"], "the products' complex": ["Si 3.389 1.390 0.836", "O 2.708 0.099 0.033", "Si 2.179 -1.430 0.430", "Si 2.215 -2.733 -1.522", "Si -3.371 -1.188 1.824", "O 0.000 0.709 2.798", "O -0.320 2.051 0.612", "P -1.101 1.344 -0.545", "O -2.556 1.920 -0.464", "O -0.520 1.953 -1.870", "O -1.040 -0.147 -0.494", "O -4.395 0.696 -1.833", "O 0.667 -1.348 1.080", "O 1.857 1.130 -2.489", "H 2.929 1.398 2.244", "H 2.964 2.622 0.139", "H 4.864 1.262 0.793", "H 3.047 -1.954 1.511", "H 3.597 -2.827 -2.060", "H 1.725 -4.103 -1.215", "H 1.337 -2.129 -2.559", "H -3.046 0.227 2.111", "H -3.935 -1.314 0.458", "H -4.384 -1.660 2.803", "H 0.309 -0.130 2.383", "H 0.769 1.050 3.282", "H -2.157 -2.028 1.948", "H -3.255 1.433 -1.016", "H 0.407 1.621 -2.130", "H -4.511 -0.202 -1.480", "H -4.141 0.567 -2.761", "H -0.223 1.542 1.492", "H -0.039 -0.952 0.486", "H 2.203 0.710 -1.674", "H 1.830 0.421 -3.150"], "saddle 4": ["Si 2.256 1.455 1.047", "O 1.483 0.140 0.386", "Si 0.802 -1.271 0.989", "Si 1.690 -3.060 -0.222", "Si -0.887 -3.980 2.054", "O -1.812 1.395 1.683", "O -0.723 3.127 0.200", "P -1.166 3.143 -1.286", "O -1.597 4.647 -1.504", "O 0.108 2.991 -2.191", "O -2.241 2.154 -1.605", "O -1.509 -0.263 -1.776", "O -0.833 -0.976 0.654", "O 0.934 0.477 -2.312", "H 1.459 1.999 2.170", "H 2.418 2.458 -0.024", "H 3.587 1.037 1.552", "H 1.065 -1.258 2.445", "H 2.047 -4.191 0.671", "H 0.713 -3.519 -1.243", "H 2.930 -2.640 -0.940", "H -2.186 -4.221 2.816", "H -0.841 -5.301 1.299", "H 0.081 -4.338 3.173", "H -1.505 1.464 2.601", "H -1.172 2.422 0.820", "H -0.588 -0.111 -2.161", "H -1.838 4.886 -2.417", "H 0.464 2.056 -2.289", "H -1.329 -0.579 -0.830", "H -1.895 0.696 -1.697", "H -1.510 0.510 1.369", "H -1.293 -1.805 0.957", "H 1.572 0.156 -2.969", "H 1.317 0.302 -1.422"]}, "run_times": ["search by a learned potential (OrbMol-v2) plus a model of solvation (35 atoms): 724 s on 32 vCPUs (Intel Xeon).", "convergence of saddles, with the descents to their ends, by B3LYP-D4 in C-PCM water, in PySCF, 8 runs (35 atoms): 977 to 4,043 s each on 16 vCPUs (AMD EPYC, Intel Xeon).", "relaxation of the lowest candidates by B3LYP-D4 in C-PCM water, in PySCF, 6 runs (35 atoms): 112 to 1,598 s each on 16 vCPUs (AMD EPYC, Intel Xeon).", "vibrations by B3LYP-D4 in C-PCM water, in PySCF, 9 runs (35 atoms): 1,269 to 3,542 s each on 32 vCPUs (AMD EPYC, Intel Xeon).", "def2-TZVPD single points in PySCF, in four functionals in SMD water, and in ωB97M-V also in C-PCM and a vacuum, 13 runs (35 atoms): 1,163 to 2,207 s each on 8 vCPUs (AMD EPYC, Intel Xeon).", "search by a learned potential (OrbMol-v2) plus a model of solvation, 3 runs (13 to 20 atoms): 121 to 636 s each on 16 vCPUs (AMD EPYC, Intel Xeon).", "relaxation of the lowest candidates by B3LYP-D4 in C-PCM water, in PySCF, 4 runs (3 to 15 atoms): 15 to 197 s each on 4 vCPUs (AMD EPYC).", "vibrations by B3LYP-D4 in C-PCM water, in PySCF, 2 runs (15 to 20 atoms): 179 to 343 s each on 16 vCPUs (AMD EPYC, Intel Xeon).", "relaxation of the lowest candidates by B3LYP-D4 in C-PCM water, in PySCF (20 atoms): 182 s on 8 vCPUs (AMD EPYC).", "search by a learned potential (OrbMol-v2) plus a model of solvation, 2 runs (3 to 5 atoms): 10 to 16 s each on 4 vCPUs (AMD EPYC).", "vibrations by B3LYP-D4 in C-PCM water, in PySCF, 3 runs (3 to 13 atoms): 7 to 256 s each on 4 vCPUs (AMD EPYC).", "def2-TZVPD single points in PySCF, in four functionals in SMD water, and in ωB97M-V also in C-PCM and a vacuum, 5 runs (3 to 20 atoms): 18 to 464 s each on 4 vCPUs (AMD EPYC, Intel Xeon)."]}